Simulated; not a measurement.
{"formula": "Li2DyZrF8", "space_group": "I-4", "property": "a calculation that gave no result", "of": {"calculation": "a search for hops in a learned potential", "settings": {"ion": "Li", "by": "interstitial"}}, "method": {"name": "a search for hops in a learned potential, for the crystal as relaxed in r²SCAN", "program": "UPET 0.3.1, and our DFT code"}, "notes": ["The remaining notes are on the crystal's structure and ground state.", "Dy is calculated as trivalent, with its 4f electrons held in the core, so their moment and levels are left out. Its PAW file is pslibrary's, regenerated with an added f projector that was set by agreement with VASP.", "r²SCAN can choose the wrong magnetic order, or give one to a crystal that really has none."], "caution": "The crystal's structure or ground state is in some doubt; see the notes after the results.", "structure": {"cell": {"a": 5.127, "c": 10.55}, "sites": [["Li", "2a", 0, 0, 0], ["Li", "2c", 0, 0.5, 0.25], ["Dy", "2b", 0, 0, 0.5], ["Zr", "2d", 0, 0.5, 0.75], ["F", "8g", 0.1556, 0.2866, 0.9159], ["F", "8g", 0.1673, 0.7766, 0.3338]], "relaxed_in": "r²SCAN", "starting_structure": "a calculated one from the Alexandria database"}, "ground_state": {"method": "r²SCAN", "program": "our DFT code", "energy_above_hull_meV_per_atom": 45, "magnetic_order_without_4f_moments": "ferromagnetic", "kind_of_order_is_decided_in_this_method": false}, "notes_on_the_results": {"notes": ["No barrier is given for interstitial Li, since the search in the learned potential failed to reach the saddle of a hop that may decide the barrier. So DFT had no sound path to calculate. The search ran in the learned potential PET-OMat, in a supercell of 96 atoms that repeats every 10.3 Å, with the crystal's lattice held. The interstitial and its saddles were then relaxed again in a cell of 192 atoms (12.8 Å), whose energies are given. The potential has no notion of charge. The interstitial can rest in several forms. Form A is at (0.50, 0.50, 0.31), with 5 F at 1.90 to 2.21 Å, 1 more F at 2.27 Å, 2 Zr at 2.74 Å and 3 Li at 2.55 to 2.77 Å. Form B, which is 0.38 eV higher, is at (0.00, 0.26, 0.14), with 4 F at 1.81 to 1.99 Å, 1 more F at 2.32 Å and 2 Li at 2.37 to 2.56 Å. Form C, which is 0.33 eV higher, is at (0.00, 0.50, 0.42), with 6 F at 1.86 to 2.10 Å and 3 Li at 2.51 to 2.81 Å. Energies are counted from the interstitial's lowest form. The interstitial's lowest hops are one from form A to form A, in which 2 atoms move together, by 2.02 and 2.02 Å, with its saddle at 0.12 eV; one from form A to form B, in which 2 atoms move together, by 2.02 and 2.01 Å, at 0.38 eV; one from form C to form B, of 1.34 Å, at 0.43 eV; one from form C to form C, in which 2 atoms move together, by 2.66 and 2.66 Å, at 0.43 eV; one from form A to form C, in which 2 atoms move together, by 2.61 and 1.77 Å, at 0.46 eV. Of 28 candidate hops, 22 were followed to a saddle, and 8 of those proved to be several hops in a row. As the potential relaxes them, without DFT, the hops that it followed to a saddle cross the crystal in the ab plane at 0.43 eV, which is at best an upper limit. That figure doesn't count as a value. Halfway along, and roughly relaxed by the potential in the smaller cell, one hop whose saddle wasn't reached lies at 0.47 eV. The search broke down there, so that is no result. Every barrier, place, length and energy here, but the perfect crystal's, comes from structures that the learned potential relaxed and DFT didn't. Fixed settings of the search for hops, unless a run says otherwise: BFGS relaxes the defect's forms to 0.015 eV/Å or for 150 steps, whichever comes first. Each hop is first relaxed halfway along, in up to 5 of the roomiest ways past the atoms in between. Only hops that may bear on a barrier, and a few more, get a band, by one of those ways. Another way gets one only if its middle lies below that band's top, so a lower way can be missed. A band starts with 5 to 9 images between its ends, and has springs of 1 eV/Å² and the improved tangent. FIRE moves it to 0.3 eV/Å or for 25 steps, and then, with its top image climbing and looser limits for the others, to 0.04 eV/Å or for 80 steps. A band that passes a resting place is split there. A top image that hasn't settled is then moved on its own, by BFGS. A hop is given up if its ends relax to other places, if over 0.12 eV/Å is left on its top image, or if an atom jumps over 2.2 Å between images. In a larger cell BFGS relaxes each form and saddle to 0.01 eV/Å or for 110 steps, with a saddle kept from moving along its unstable mode, or along its band if none is found. It counts as lost there if its fastest atom's distance to one of its 4 nearest neighbours changes by over 0.3 Å. Any band still running 120 minutes into the search is stopped, and so is any relaxation at 180 minutes. Fixed settings of the denser bands in PET-OMat: up to 12 hops that still have no saddle, and may decide the easiest path or the barrier that was asked for, get such bands from two starts, and keep the lower. Those have 7 to 35 images between their ends, whatever number the run has set, and springs of 5 eV/Å². FIRE moves them whole for up to 250 steps, and only then do their top images climb, by BFGS. They are given up 220 minutes into the search, and in this potential the search's other two limits on time are 180 minutes longer than usual. Within one search, any second potential only recalculates the energies, with no atom moved, and its figures aren't given here.", "The remaining notes are on the crystal's structure and ground state.", "The magnetic order is undecided, since the lowest states are too close to rank with confidence.", "Without a U, the gap in r²SCAN of a compound with moments on an open d shell can be several times too narrow."]}, "run_times": {"this_calculation": ["The learned potential PET-OMat, relaxations and nudged elastic bands for an interstitial's hops, then single points of the smaller cell in MACE-MPA-0 (97 atoms, at least 22 paths, minima and saddles relaxed again with 193 atoms): 39 min on 16 vCPUs (Intel Xeon)."]}}